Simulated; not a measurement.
{"step": "Si3H8* → SiH3SiH2* + SiH3*", "covered_by": "CH3O*, 12 in the cell, or 7.8 a nm²", "face": "NbSi₂(10-12)", "about": "Part of a network of reactions for the thermal atomic layer deposition of NbSi2 on itself. The slab was cut from the crystal at rev-vdW-DF2's lattice (a = 4.810, c = 6.607 Å), and is 7.6 Å thick, with its lowest 52% of atoms held and Si outermost. In rev-vdW-DF2 it had the lowest surface energy, by only 1 to 3%, of 24 endings of 6 low-index faces that aren't polar, each in its smallest cell, at chemical potentials midway between those of the film's equilibria with its two neighbouring solids. In rev-vdW-DF2's tests of this slab with Cl, CO and an adatom, a finer k-mesh than the energies' moved an energy of adsorption by up to 0.006 eV (0.5%), a wider cell (where the site was the same) by 0.01 eV (1.0%), and more held layers by 0.03 eV (2.5%), where the percentages are of those energies' mean size.", "method": "Plane-wave PAW DFT in our DFT code. rev-vdW-DF2 made the structures and vibrations, from starts that learned potentials proposed, and r²SCAN+rVV10, optB88-vdW and RPBE are single points on those structures. optB88-vdW is close kin to rev-vdW-DF2, so their agreement shows little. RPBE has no dispersion, so it binds large fragments too weakly, to the slab and to each other. A star marks what is adsorbed. Energies are electronic, with no zero-point energy unless they say so. PET-MAD ran with D3 dispersion. The slab is Nb27Si60, with its lowest 45 atoms held, in a cell of 1.53 nm² by 27.5 Å, with a dipole correction. Its k-mesh is 2×2 shifted for structures and 3×3 shifted for energies, which are extrapolated from a Gaussian smearing of 0.2 eV. Each energy had a search for lower electronic states. rev-vdW-DF2's also tested for a magnet, and the other methods have spin only where it found one. In a bond or a structure the slab's atoms are marked (s) and the layer's (l), and z is from the slab's highest atom under the layer alone. Atoms count as bonded within 1.22 times the sum of their covalent radii plus 0.1 Å, and hollows of different stacking aren't told apart. Wavenumbers are with the slab held still, so by the reduced mass the stretch of a bond to one of its atoms is too low, by up to about half where that atom is much the lighter. The layer is held still too, so the stretch of a heavy atom's bond to one of its light atoms can be several times too low. The layer's copies are spectators, and whatever the equation names is added to them. Every structure has that same count, which stay whole on the slab but are arranged anew, and its energy is taken against the layer alone, as its own search arranged it, which needn't be the lowest way. What is added can squeeze the spectators into the rest of a small cell, which can cost more than on a wide face at this coverage. Only a metal atom that is added, bare or in a complex, may bond to spectators, and not if one of its ligands is their like. Any other bond to one counts as another species, and so as another step. Whether such a layer would form, or last at a process's temperature, isn't tested here. Each reactant and product is at its lowest found, in a cell of its own with the whole layer. But Si3H8* was sought by landing the free molecule, so a lower form may lie behind a barrier. A path may pass through such a form, and the values still count from the given one.", "the_layer_alone_in_rev-vdW-DF2": {"copies_by_their_bonds": {"O to 1 Nb and 1 Si": 9, "O to 1 Si": 3}, "it_rebuilds_the_face": "It moves atoms of the slab by up to about 1.1 Å."}, "search": "The learned potential PET-MAD began 36 scans and 80 guesses with the bonds half made, tried tops in 64 further arrangements of the spectators, and refined the lowest. DFT tried 1 of its lowest paths, and a lower one may exist. Moves between sites, of the spectators too, are taken to be faster than the step.", "known_errors": ["Against 15 barriers of small molecules on Ru, Rh, Ir and NiAl, derived from measurements (three are those of functionals that match molecular beams, one of them RPBE), the mean absolute error was 0.41 eV (46% of the mean size) in rev-vdW-DF2, 0.50 (55%) in r²SCAN+rVV10, 0.35 (39%) in optB88-vdW and 0.16 (18%) in RPBE. On average rev-vdW-DF2 put the 7 from the gas 0.56 eV (77%) too low, the 5 splittings on the surface 0.29 eV (31%) too low and the 3 recombinations 0.28 eV (22%) too high. In rev-vdW-DF2, 29 differences between them of over 0.2 eV (0.87 on average) were 58% off, and 86% had the right sign. So rev-vdW-DF2 missed our pass mark (0.2 eV and 25%, with differences under 50% off and 85% right in sign). RPBE met it. Trends between faces are barely tested. No measured case had a halogen, a precursor or a large ligand, or was on Mo or a silicide.", "That check is of clean faces. Among spectators only two values were checked, water's binding among O on Ru and CO's barrier to burning among O on Rh (with 0.44 of a layer, against the measured 0.5), and the mean absolute error was 0.18 eV (20% of the mean size) in rev-vdW-DF2, 0.33 (37%) in r²SCAN+rVV10, 0.18 (21%) in optB88-vdW and 0.27 (30%) in RPBE. These are too few for a pass.", "A lower arrangement may exist. A fragment that is no step's reactant has seldom had such a start.", "Of 161 random states and tops on covered faces, a search twice as long from another seed found one lower by over 0.1 eV for 29 (18%), by 1.12 eV at most, and only a higher one for 25. It found one for 1 of the 2 that had none.", "In 14 random cases with no spin in the narrower cells, VASP's r²SCAN+rVV10 gave the saddles' heights over their two ends within 0.008 eV of this program's on average (1.0% of their mean size), and 0.04 eV at worst."], "outcome": "On the lowest proposed path DFT couldn't converge this step's saddle, so the barrier is only an estimate, which may be too high or too low. The top is no stationary point: DFT relaxed it with its reacting coordinates held where PET-MAD's path was highest, and with springs on any other bond within the adsorbate that was about to part. Its distances from the slab were held too, as a first relaxation slid away from that point or was otherwise unsound. ", "top_above_the_reactants_eV": {"clean": {"rev-vdW-DF2": 0.0, "r²SCAN+rVV10": 0.0, "optB88-vdW": 0.0, "RPBE": 0.0}}, "top_above_the_free_molecule_eV": {"clean": {"rev-vdW-DF2": -1.53, "r²SCAN+rVV10": -1.59, "optB88-vdW": -1.12, "RPBE": -0.15}}, "top_above_the_products_eV": {"clean": {"rev-vdW-DF2": 0.98, "r²SCAN+rVV10": 1.1, "optB88-vdW": 0.96, "RPBE": 0.94}}, "reaction_energy_eV": {"covered": {"rev-vdW-DF2": 0.93, "r²SCAN+rVV10": 0.88, "optB88-vdW": 1.14, "RPBE": 2.4, "range": "1.52 eV, 114% of their mean size (0.26 eV without RPBE)", "signs": "agree"}, "clean": {"rev-vdW-DF2": -0.98, "r²SCAN+rVV10": -1.1, "optB88-vdW": -0.96, "RPBE": -0.93}}, "in_rev-vdW-DF2": {"apart": {"Si3H8*": "it lies clear of the slab", "SiH3SiH2*": "Si to 1 Nb and 1 Si", "SiH3*": "Si to 2 Nb and 2 Si; H to 1 Nb"}, "at_the_top": {"bonds_to_the_slab_Å": "none, and the nearest contact is 4.11 Å", "own_bonds_Å": {"Si1–H2": 1.51, "Si1–H3": 1.5, "Si1–H4": 1.49, "Si1–Si5": 2.34, "Si5–H6": 1.5, "Si5–H7": 1.5, "Si8–H9": 1.51, "Si8–H10": 1.5, "Si8–H11": 1.51}, "bader_charge_e": -0.44, "bader_charges_e": {"Si1": 1.82, "Si5": 1.2, "Si8": 1.79}, "work_function_eV": {"with_it": 4.2}, "moment_of_the_cell_μB": 0.53, "to_the_nearest_spectators_Å": ["H7–H(l) 2.26", "H9–H(l) 2.27", "H3–H(l) 2.45"]}}, "notes": ["Si3H8* is bound differently on the clean face (Si to 2 Nb and 1 Si (×2); H to 1 Nb (×4); Si to 1 Si), so the two faces' values are of unlike states.", "The clean face's top is no saddle.", "The top's structure and vibrations were found without spin. Its single point has spin, which lowers it by 0.02 eV in rev-vdW-DF2.", "The two faces' tops are bound in unlike ways, so their difference includes a change of path.", "In RPBE the reactant lies above the free molecule at this structure, so barriers and rates from that state mean little there."], "doubts": ["Some of these results are doubtful; see the notes after them."], "notes_on_the_results": {"doubts": ["Si3H8*, with the layer, moves an atom of the slab by about 1.07 Å, so it doesn't simply lie on the face as that was cut.", "In rev-vdW-DF2 2 of 5 starts of Si3H8* didn't stay as they were. The lowest of those became SiH2SiH2SiH2* + 2 H*, 2.13 eV above the given state, which may be short-lived.", "On PET-MAD 37 of 112 starts of Si3H8* broke up, so it may split where it reaches the slab, as most of those starts put it in a ready hole in the layer. Its state is only the lowest that stayed whole.", "In rev-vdW-DF2 2 of 5 starts of Si3H8* on the clean face didn't stay as they were. The lowest of those became SiH3SiH2* + SiH2* + H*, 0.49 eV below the given state, which may be short-lived.", "On PET-MAD 33 of 112 starts of Si3H8* on the clean face broke up, so it may split as it lands. Its state is only the lowest that stayed whole.", "SiH3SiH2*, with the layer, moves an atom of the slab by about 1.11 Å, so it doesn't simply lie on the face as that was cut.", "In rev-vdW-DF2 1 of 6 starts of SiH3SiH2* didn't stay as they were. The lowest of those became SiH2SiH2* + H*, 1.10 eV above the given state, which may be short-lived.", "In rev-vdW-DF2 1 of 6 starts of SiH3SiH2* on the clean face didn't stay as they were. The lowest of those became SiH2SiH2* + H*, 0.20 eV above the given state, which may be short-lived.", "SiH3*, with the layer, moves an atom of the slab by about 1.08 Å, so it doesn't simply lie on the face as that was cut.", "The top, with the layer, moves an atom of the slab by about 1.09 Å, so it doesn't simply lie on the face as that was cut."]}, "run_times": ["a search for a fragment's layers with the learned potential PET-MAD (197 atoms): 9,747 s on 16 vCPUs (AMD EPYC).", "anneals by molecular dynamics, and relaxations with a learned potential, and not DFT (147 atoms): 68 s on one shared H100.", "relaxations with a learned potential, and not DFT (147 atoms): 2 s on one shared H100.", "rev-vdW-DF2 relaxation of a slab in our DFT code, 4 runs (147 atoms): 166 to 349 s each on 16 vCPUs (AMD EPYC).", "rev-vdW-DF2 single point on a slab in our DFT code, with a search for lower electronic states, 4 runs (147 to 158 atoms): 52 to 904 s each on 16 vCPUs (AMD EPYC, Intel Xeon).", "a search for a fragment's poses with the learned potential PET-MAD (98 atoms): 1,390 s on 16 vCPUs (AMD EPYC).", "a search for a step's saddles with the learned potential PET-MAD, 2 runs (98 to 158 atoms): 1,120 to 6,227 s each on 16 vCPUs (AMD EPYC, Intel Xeon).", "a search for a fragment's poses among spectators with the learned potential PET-MAD (158 atoms): 3,203 s on 16 vCPUs (AMD EPYC).", "rev-vdW-DF2 search for a saddle and its ends in our DFT code, with the learned potential PET-MAD choosing the steps (158 atoms): 2,077 s on 16 vCPUs (Intel Xeon).", "r²SCAN+rVV10 single point on a slab in our DFT code, with a search for lower electronic states (147 atoms): 303 s on 16 vCPUs (Intel Xeon).", "optB88-vdW single point on a slab in our DFT code, with a search for lower electronic states (147 atoms): 63 s on 16 vCPUs (AMD EPYC).", "RPBE single point on a slab in our DFT code, with a search for lower electronic states (147 atoms): 59 s on 16 vCPUs (AMD EPYC).", "rev-vdW-DF2 relaxation of a held top in our DFT code, with the learned potential PET-MAD choosing the steps (158 atoms): 95 s on 16 vCPUs (AMD EPYC).", "r²SCAN+rVV10 single point on a slab in our DFT code, with a search for lower electronic states (158 atoms): 1,237 s on 32 vCPUs (Intel Xeon).", "optB88-vdW single point on a slab in our DFT code, with a search for lower electronic states (158 atoms): 308 s on 32 vCPUs (Intel Xeon).", "RPBE single point on a slab in our DFT code, with a search for lower electronic states (158 atoms): 183 s on 32 vCPUs (AMD EPYC).", "rev-vdW-DF2 force constants of an adsorbate by finite differences in our DFT code, 2 runs (158 atoms): 376 to 927 s each on 16 vCPUs (AMD EPYC, Intel Xeon)."]}